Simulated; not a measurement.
{"material": "amorphous SiO₂/largely crystalline HfO₂ with an oxide layer of 75% Zr and 25% Pm", "family": "dipole layers between amorphous silica and largely crystalline hafnia", "design": {"dopant": "Zr", "codopant": "Pm", "share": 25}, "added_cations_1e14_per_cm2": {"Pm": 1.81, "Zr": 5.44}, "method": "Learned potentials made this structure. NEP89 quenched the two films, and PET-MAD relaxed them, and then, with every mass set to 25 u, melted the middle of the stack at 5000 K, held it at 3200 K for 4.5 ps, cooled it to 1400 K in 9 ps and then to 100 K, and relaxed it. r²SCAN in our DFT code at 500 eV (PAW, Γ point, dipole correction) then relaxed it for up to 12 steps, towards 0.12 eV/Å. Atoms tagged 0 stayed where the potentials put them, and those tagged 2 moved as one body. The undoped stacks' and crystalline oxides' values were calculated beforehand in our DFT code, with the same PAW files. A threshold shift is the vacuum step of a blank, which is the same stack with a layer of HfO₂, less this stack's. The learned potential is poor for open 4f shells, so it melted La in place of Pm, and only the DFT relaxation tells the two apart. There Pm is trivalent, with its 4f electrons held in the core, so their levels are left out of the gap.", "check_against_measurements": "This method missed its check: for six elements, differences between mean shifts were 0.32 V off, where 0.25 was allowed and predicting no change gives 0.44. That supports a large change's direction, and not its size. The other quantities are unchecked. No measured shift was compared for Pm. No measured shift was compared for Zr.", "limits": "There is no silicon channel, gate metal or fixed charge, and the layer was put at the interface by hand. The potentials have no explicit long-range electrostatics. PET-MAD's energies favour large dipoles more than r²SCAN's do, so it probably exaggerates differences between layers. The slab's free faces can set its gap. The melt's height is fixed by an assumed volume for each oxide, which the added thickness mostly repeats.", "note": "This is one small glass. Its step scatters from glass to glass by 0.6 to 1.2 V, depending on the layer, so only the mean of many is a prediction. A state's shares are as our DFT code divides it among the atoms, and another division would give other shares.", "caution": "Some of these results are doubtful; see the notes after them.", "zero_of_the_shifts": "The blank only adds HfO₂ to HfO₂, which should shift nothing, yet its vacuum step lies 0.26 ± 0.05 V from that of the stack with no layer, for an unknown cause. So the zero of these shifts is unsure by about that much, and those from the blank were mostly more negative than the measured ones. This layer's mean shift is negative from the blank and positive from the stack with no layer, so the calculation doesn't show which way it moves a threshold.", "threshold_shift_of_all_cells_V": {"mean": -0.224, "standard_error": 0.069, "cells": 126, "mean_from_the_stack_with_no_layer": 0.037}, "r2SCAN": {"vacuum_step_hafnia_less_silica_eV": -0.284, "slab_gap_eV": 3.652, "highest_filled_state_shares": {"O": 0.96, "Si": 0.0, "Hf": 0.01, "Zr": 0.02, "Pm": 0.01}, "lowest_empty_state_shares": {"O": 0.42, "Si": 0.07, "Hf": 0.01, "Zr": 0.5, "Pm": 0.01}, "threshold_shift_V": -0.6, "largest_force_left_eV_per_angstrom": 0.072, "dopants": {"Pm": {"effective_coordination_number": 5.38, "oxygen_bond_angstrom": 2.409, "share_of_its_oxygens_on_Si": 0.36, "share_of_its_oxygens_on_Hf": 0.64}, "Zr": {"effective_coordination_number": 4.96, "oxygen_bond_angstrom": 2.058, "share_of_its_oxygens_on_Si": 0.31, "share_of_its_oxygens_on_Hf": 0.65}}, "Si_O_Si_bridges": 42, "oxygens_on_one_Si": 12, "O_O_bonds": 0}, "structure_from_the_learned_potentials": {"cell_angstrom": [10.5, 10.5, 29.0], "elements": "O Si O O O O Si O O O Si O O Si O O Si Si Si O O Si O O O Si Si O Si O O O Si O O Si Si O O Si O Si O Si O O O O Si Si O O Si O O Si O O Si O O O O O O O Si O O O Si O O O Hf O O O O O Hf O O Hf O O Hf O O O Hf O O O Hf O O O Hf O Hf O O O O O O O O O O O Hf O O Hf Hf Hf O O Hf O O Hf Hf Hf Hf Hf Hf Hf O O O Hf Hf Hf O O O O O O Hf O O Zr O Pm Pm O O O O Zr Zr O O O Zr Zr O Zr O O O O O", "tags": "01001000101100110111010010110011010010011000100000010010000101110110111111221222111211221221211221211122211212222211212222212122211111112111121211111111111111111111111", "positions_angstrom": [[7.891, 5.193, 6.259], [9.361, 1.8, 10.266], [6.822, 0.282, 7.989], [1.609, 0.13, 7.94], [1.653, 1.858, 10.244], [0.536, 1.276, 5.818], [8.693, 3.921, 6.923], [8.406, 7.182, 7.96], [3.189, 9.843, 11.414], [0.491, 7.145, 7.853], [8.9, 4.68, 10.019], [7.821, 1.792, 9.802], [2.058, 3.404, 5.309], [9.74, 7.282, 8.899], [9.735, 6.096, 10.047], [5.814, 9.32, 12.224], [4.563, 2.6, 8.198], [0.242, 8.996, 17.356], [4.316, 4.489, 13.22], [7.388, 4.975, 10.504], [5.439, 8.671, 7.692], [9.831, 9.382, 11.069], [3.94, 5.146, 5.17], [1.858, 6.798, 5.58], [0.782, 8.854, 11.532], [4.308, 0.776, 5.869], [6.01, 5.694, 10.929], [6.445, 1.093, 15.203], [6.03, 9.64, 8.843], [7.02, 7.79, 5.786], [9.655, 0.518, 11.254], [5.161, 10.479, 9.955], [7.302, 1.797, 8.255], [9.701, 8.759, 9.576], [4.41, 7.724, 5.425], [0.564, 7.515, 6.256], [6.988, 8.472, 11.454], [9.622, 7.086, 5.628], [4.414, 2.258, 5.12], [4.695, 10.39, 11.53], [0.575, 9.815, 14.629], [1.221, 1.483, 8.742], [6.127, 2.892, 8.295], [3.434, 6.524, 5.906], [2.595, 5.166, 9.698], [3.928, 3.719, 7.243], [5.436, 10.142, 5.512], [4.317, 1.161, 7.461], [8.194, 6.815, 6.38], [3.628, 3.622, 5.654], [8.135, 2.38, 6.971], [5.187, 4.65, 11.844], [0.884, 2.815, 6.238], [3.536, 6.479, 7.516], [10.101, 1.436, 8.88], [1.424, 10.497, 6.318], [8.848, 4.271, 8.484], [2.868, 0.084, 5.581], [5.616, 8.594, 6.076], [9.608, 3.375, 10.794], [0.703, 9.109, 5.999], [6.511, 6.952, 11.916], [4.682, 1.106, 12.573], [6.902, 8.678, 9.858], [10.112, 3.799, 6.15], [4.096, 2.695, 9.721], [3.47, 6.429, 9.157], [1.507, 2.741, 7.755], [5.024, 6.228, 9.755], [8.522, 8.803, 11.936], [2.383, 8.444, 11.322], [2.791, 7.745, 9.875], [10.496, 2.025, 15.278], [4.465, 5.362, 17.996], [10.092, 0.632, 22.35], [8.344, 10.015, 22.063], [8.361, 4.303, 19.436], [6.592, 9.693, 23.875], [8.343, 7.292, 21.871], [8.34, 2.042, 21.864], [8.381, 6.437, 19.681], [2.913, 3.87, 12.677], [7.132, 8.532, 15.01], [4.841, 8.546, 23.452], [7.611, 10.15, 17.194], [7.043, 3.618, 16.687], [1.341, 8.548, 23.456], [1.34, 4.769, 22.066], [6.261, 6.22, 15.781], [4.841, 10.016, 22.061], [8.341, 3.293, 23.45], [4.985, 0.24, 17.955], [8.342, 4.767, 22.064], [4.057, 8.039, 15.529], [8.684, 10.251, 18.966], [3.092, 2.001, 23.819], [3.096, 7.252, 23.828], [7.185, 0.539, 20.07], [6.591, 5.881, 22.355], [2.097, 1.328, 17.797], [1.186, 1.89, 19.622], [0.888, 5.452, 13.985], [4.839, 4.768, 22.064], [6.588, 7.253, 23.823], [6.59, 2.001, 23.818], [2.993, 6.057, 20.248], [10.26, 6.228, 20.263], [4.838, 7.293, 21.868], [2.954, 0.832, 20.209], [4.839, 2.042, 21.864], [10.088, 2.0, 23.823], [1.341, 10.017, 22.063], [3.091, 0.632, 22.349], [1.338, 7.295, 21.873], [5.807, 2.665, 19.102], [4.706, 6.762, 19.406], [8.343, 8.545, 23.454], [3.924, 9.156, 17.275], [3.09, 9.694, 23.876], [1.338, 2.044, 21.866], [4.84, 3.293, 23.45], [10.093, 9.692, 23.879], [10.089, 7.25, 23.832], [1.487, 7.423, 19.761], [10.091, 5.883, 22.358], [7.541, 2.564, 19.964], [1.34, 3.295, 23.452], [6.593, 0.63, 22.348], [3.09, 5.883, 22.356], [5.137, 4.484, 16.336], [8.34, 1.964, 18.193], [5.558, 7.954, 17.85], [3.56, 0.035, 15.66], [6.504, 1.51, 17.132], [3.98, 1.832, 18.82], [8.95, 4.011, 17.522], [6.59, 4.441, 23.877], [6.465, 6.099, 20.219], [5.011, 3.538, 14.332], [1.389, 6.476, 18.042], [2.772, 4.415, 16.13], [10.09, 4.44, 23.88], [1.512, 0.683, 15.839], [3.089, 4.441, 23.879], [0.22, 3.403, 18.724], [1.195, 3.766, 14.891], [8.346, 6.032, 17.652], [8.901, 10.397, 15.064], [1.71, 7.453, 14.583], [9.624, 8.206, 16.469], [4.66, 2.49, 16.745], [2.496, 2.09, 14.678], [0.152, 8.816, 18.981], [5.502, 7.446, 14.41], [4.483, 1.482, 14.594], [2.74, 3.364, 19.306], [10.225, 0.061, 17.229], [3.279, 8.33, 19.064], [7.465, 7.798, 16.926], [1.835, 4.596, 17.923], [10.053, 0.804, 20.17], [2.68, 3.507, 10.717], [4.246, 5.874, 14.006], [8.064, 8.304, 18.976], [2.783, 7.573, 12.587], [1.785, 9.004, 16.83], [0.138, 4.476, 16.508]]}, "structure_after_r2SCAN": {"cell_angstrom": [10.5, 10.5, 29.0], "elements": "O Si O O O O Si O O O Si O O Si O O Si Si Si O O Si O O O Si Si O Si O O O Si O O Si Si O O Si O Si O Si O O O O Si Si O O Si O O Si O O Si O O O O O O O Si O O O Si O O O Hf O O O O O Hf O O Hf O O Hf O O O Hf O O O Hf O O O Hf O Hf O O O O O O O O O O O Hf O O Hf Hf Hf O O Hf O O Hf Hf Hf Hf Hf Hf Hf O O O Hf Hf Hf O O O O O O Hf O O Zr O Pm Pm O O O O Zr Zr O O O Zr Zr O Zr O O O O O", "tags": "01001000101100110111010010110011010010011000100000010010000101110110111111221222111211221221211221211122211212222211212222212122211111112111121211111111111111111111111", "positions_angstrom": [[7.891, 5.193, 6.259], [9.365, 1.794, 10.256], [6.822, 0.282, 7.989], [1.609, 0.13, 7.94], [1.632, 1.855, 10.243], [0.536, 1.276, 5.818], [8.693, 3.921, 6.923], [8.406, 7.182, 7.96], [3.154, 9.866, 11.383], [0.491, 7.145, 7.853], [8.91, 4.682, 10.016], [7.824, 1.792, 9.797], [2.058, 3.404, 5.309], [9.74, 7.282, 8.899], [9.749, 6.095, 10.04], [5.77, 9.305, 12.16], [4.563, 2.6, 8.198], [0.295, 8.784, 17.099], [4.362, 4.365, 13.092], [7.397, 4.984, 10.476], [5.439, 8.671, 7.692], [9.828, 9.369, 11.057], [3.94, 5.146, 5.17], [1.858, 6.798, 5.58], [0.774, 8.813, 11.477], [4.308, 0.776, 5.869], [5.996, 5.671, 10.861], [6.554, 0.894, 14.971], [6.03, 9.64, 8.843], [7.02, 7.79, 5.786], [9.663, 0.505, 11.229], [5.111, 10.459, 9.891], [7.302, 1.797, 8.255], [9.674, 8.762, 9.558], [4.41, 7.724, 5.425], [0.564, 7.515, 6.256], [6.969, 8.466, 11.438], [9.622, 7.086, 5.628], [4.414, 2.258, 5.12], [4.668, 10.391, 11.463], [0.623, 9.589, 14.389], [1.221, 1.483, 8.742], [6.127, 2.892, 8.295], [3.434, 6.524, 5.906], [2.602, 5.169, 9.67], [3.928, 3.719, 7.243], [5.436, 10.142, 5.512], [4.317, 1.161, 7.461], [8.194, 6.815, 6.38], [3.628, 3.622, 5.654], [8.135, 2.38, 6.971], [5.142, 4.558, 11.661], [0.884, 2.815, 6.238], [3.536, 6.479, 7.516], [10.097, 1.446, 8.861], [1.424, 10.497, 6.318], [8.848, 4.271, 8.484], [2.868, 0.084, 5.581], [5.616, 8.594, 6.076], [9.606, 3.372, 10.78], [0.703, 9.109, 5.999], [6.476, 6.932, 11.866], [4.723, 1.158, 12.412], [6.913, 8.687, 9.843], [10.112, 3.799, 6.15], [4.068, 2.65, 9.703], [3.472, 6.437, 9.149], [1.507, 2.741, 7.755], [5.041, 6.246, 9.688], [8.506, 8.803, 11.925], [2.382, 8.447, 11.301], [2.806, 7.759, 9.85], [10.542, 1.835, 15.039], [4.549, 5.153, 17.773], [10.156, 0.342, 22.053], [8.409, 9.726, 21.766], [8.459, 4.064, 19.146], [6.657, 9.404, 23.578], [8.408, 7.002, 21.574], [8.404, 1.753, 21.566], [8.451, 6.182, 19.397], [2.916, 3.77, 12.64], [7.186, 8.353, 14.774], [4.906, 8.256, 23.155], [7.686, 9.912, 16.942], [7.14, 3.397, 16.435], [1.405, 8.258, 23.158], [1.405, 4.48, 21.768], [6.303, 6.054, 15.562], [4.906, 9.727, 21.763], [8.405, 3.004, 23.152], [5.071, 0.033, 17.697], [8.407, 4.477, 21.766], [4.03, 7.811, 15.379], [8.74, 9.995, 18.726], [3.157, 1.711, 23.522], [3.161, 6.962, 23.531], [7.242, 0.298, 19.792], [6.656, 5.591, 22.057], [2.196, 1.045, 17.537], [1.262, 1.622, 19.326], [0.949, 5.362, 13.839], [4.904, 4.479, 21.767], [6.653, 6.963, 23.526], [6.655, 1.712, 23.52], [3.039, 5.8, 19.937], [10.33, 5.966, 19.968], [4.902, 7.004, 21.571], [3.026, 0.563, 19.93], [4.904, 1.753, 21.566], [10.152, 1.71, 23.525], [1.405, 9.728, 21.765], [3.156, 0.342, 22.051], [1.403, 7.006, 21.576], [5.92, 2.443, 18.834], [4.778, 6.562, 19.171], [8.407, 8.256, 23.157], [3.967, 8.966, 17.071], [3.155, 9.404, 23.578], [1.402, 1.755, 21.568], [4.904, 3.004, 23.152], [10.158, 9.402, 23.582], [10.153, 6.96, 23.534], [1.546, 7.193, 19.487], [10.155, 5.594, 22.06], [7.651, 2.339, 19.701], [1.404, 3.006, 23.154], [6.658, 0.34, 22.05], [3.155, 5.594, 22.059], [5.276, 4.28, 16.156], [8.434, 1.725, 17.935], [5.611, 7.76, 17.627], [3.617, -0.18, 15.392], [6.602, 1.274, 16.899], [4.083, 1.612, 18.612], [9.056, 3.764, 17.248], [6.655, 4.152, 23.58], [6.535, 5.836, 19.932], [5.116, 3.423, 14.154], [1.447, 6.279, 17.754], [2.851, 4.229, 15.902], [10.155, 4.151, 23.582], [1.545, 0.501, 15.567], [3.154, 4.152, 23.582], [0.322, 3.16, 18.458], [1.273, 3.63, 14.66], [8.425, 5.8, 17.362], [8.94, 10.117, 14.926], [1.744, 7.357, 14.48], [9.67, 8.014, 16.197], [4.746, 2.276, 16.505], [2.56, 1.925, 14.483], [0.195, 8.594, 18.716], [5.499, 7.318, 14.235], [4.542, 1.342, 14.472], [2.824, 3.109, 19.052], [10.282, -0.152, 16.955], [3.325, 8.119, 18.838], [7.517, 7.559, 16.682], [1.934, 4.396, 17.698], [10.117, 0.555, 19.888], [2.671, 3.505, 10.69], [4.279, 5.777, 13.792], [8.118, 8.053, 18.716], [2.823, 7.58, 12.544], [1.83, 8.769, 16.579], [0.235, 4.28, 16.281]]}, "notes_on_the_results": {"known_limit": "Where our DFT code holds a lanthanide's 4f shell in the core, it uses pslibrary's PAW files with an added f projector. That projector was set by agreement with VASP, so a repeat in VASP isn't wholly independent. "}, "run_times": ["melt and quench of 2 cells with the learned potential PET-MAD, 64 runs (167 atoms): 2,367 to 5,759 s each on 4 vCPUs (AMD EPYC, Intel Xeon).", "r²SCAN relaxation in our DFT code, 127 runs (167 atoms): 127 to 958 s each on 16 vCPUs (AMD EPYC, Intel Xeon).", "HSE06 single point in our DFT code, 4 runs (167 atoms): 510 to 1,216 s each on 16 vCPUs (AMD EPYC, Intel Xeon)."]}